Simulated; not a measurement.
{"property": "how strain changes a hop's barrier", "host": "zinc-blende ZnSe", "formula": "ZnSe", "defect": "an interstitial Mn", "symbol": "Mn_i", "method": "Plane-wave PAW DFT, in a supercell of 256 sites with one k-point away from Γ, Gaussian smearing of 0.01 eV and no symmetry, at 0 K and without vibrations, dispersion or spin–orbit coupling. The starts are the lowest form and the highest saddle of the lowest path for long-range travel that a search with elastic bands had found in r²SCAN, without strain and with an older build. r²SCAN relaxed the atoms to 0.005 eV/Å without strain, and to 0.01 at each strain of the series. The saddle, to twice those forces, came from a minimum-mode search that tested its curvature and order once but not its ends, and was mostly followed by relaxations across that mode and our own Newton steps along it. HSE06 and PBEsol each moved the atoms again, without strain. Each method has its own lattice and elastic constants, and its cutoff's middle is 570 eV in r²SCAN, 390 eV in HSE06 and 390 eV in PBEsol. Each relaxed cell was searched for lower electronic states, with an open shell's net spin held. A strained one starts from the unstrained structure and magnetic order, so another form may come lower under strain. Dipoles come from the stress less the perfect supercell's, averaged over the defect's own symmetry. Charged formation energies have Kumagai and Oba's correction, with r²SCAN's static permittivity and its slope in the strain. Their dipoles take the band edge's own slope, in place of the program's estimated offset. A barrier is a plain difference of energies.", "known_error": "This kind missed its check against measurements. The main methods missed five measured migration volumes, all small, by 93% of their mean size on average. Only one was in a host with a gap, germanium, where r²SCAN has the right sign but over twice the size. No saddle's anisotropy was checked. A migration volume can depend on the supercell's size, mostly in oxides and Ge. In r²SCAN a larger supercell changed 13 of 77 migration volumes by over 10% and 0.5 Å³, with a median of 19% among those. Ten of them were among the 32 in oxides, and two among the five in Ge.", "definitions": "Strain and stress are positive in tension. The conventional cell's a lies along x and its b in the plane of x and y, and tensors are listed as xx, yy, zz, yz, xz and xy. The elastic dipole is minus the formation energy's slope in the strain, with the atoms' chemical potentials fixed. The relaxation volume is that energy's slope in the pressure, where 1 Å³ is 6.24 meV/GPa. It's the crystal's change of volume at a fixed number of sites. An atom's listed neighbours are only its nearest, and may leave out bonds that are over about a tenth longer. A charged defect's values depend on where its electrons go, and have the Fermi level tied to the valence band's top unless they name the conduction band. Where a strain splits either edge, dipoles and slopes take its mean. The barrier is the saddle's energy over the lowest form's, which needn't lie beside it, and leaves out the defect's formation. The migration dipole is the saddle's less the mean over the lowest form's orientations, and a positive migration volume means that pressure raises the barrier. Under biaxial strain the crystal is a film on the named plane with a free face, and under uniaxial stress a bar along the named direction with free sides, both by linear elasticity. Slopes are for the printed orientation under each equivalent plane or direction. The series takes at each sign the one that lowers the energy most, as if the defect could turn, and does so for the form and the saddle separately, so it gives the easiest copy of this hop, which needn't be enough for long-range travel. The barrier's slopes hold only while a strain splits the lowest form's orientations by less than kT.", "notes": ["In its lowest form the added Mn has taken a site of Zn, and the atom between the sites is the Zn that it ousted.", "Another saddle on the path lay within 0.15 eV of this one, and could become the highest under strain.", "Another form lay within 0.15 eV of the lowest, and could fall below it under strain.", "This charge needn't be the stable one at a given Fermi level."], "host_crystal": {"space_group": "F-43m", "a_b_c_Å": {"r²SCAN": [5.667, 5.667, 5.667], "HSE06": [5.701, 5.701, 5.701], "PBEsol": [5.634, 5.634, 5.634]}, "volume_per_atom_Å3": {"r²SCAN": 22.74, "HSE06": 23.16, "PBEsol": 22.35}, "bulk_modulus_GPa": {"r²SCAN": 65, "HSE06": 62, "PBEsol": 65}, "elastic_constants_in_r²SCAN_GPa": {"C11": 90, "C12": 53, "C44": 41}, "band_gap_eV": {"r²SCAN": 1.88, "HSE06": 2.34, "PBEsol": 1.24}, "gap_under_pressure_meV_per_GPa": {"r²SCAN": 65.7, "HSE06": 72.1, "PBEsol": 60.9}}, "lowest_form": {"charge": 1, "net_spin_μB": 4, "structure_in_r²SCAN": {"point_group_within_0.04_Å": "3m", "in_words": "One Mn has 1 Zn at 2.50 Å and 4 Se at 2.54 to 2.56 Å, and lies 0.17 Å from a site of Zn, which in the perfect crystal has 4 neighbours at a mean 2.45 Å. One Zn lies between the sites, with 1 Mn at 2.50 Å, 3 Zn at 2.65 Å and 3 Se at 2.69 Å. The largest moments, in μB, are 4.13 on Mn and -0.18 on Zn.", "nearest_atoms_Å": ["Mn 0.72 0.72 0.72", "Zn -0.72 -0.72 -0.72", "Se -0.66 -0.66 2.34", "Se 2.34 -0.66 -0.66", "Se -0.66 2.34 -0.66", "Se 2.20 2.20 2.20", "Zn 1.03 -2.13 -2.13", "Zn -2.13 1.03 -2.13", "Zn -2.13 -2.13 1.03", "Se -0.60 -0.60 -3.40", "Se -0.60 -3.40 -0.60", "Se -3.40 -0.60 -0.60"]}, "Bader_charges_and_volumes_in_r²SCAN": "Mn +1.00 e and 14.3 Å³; Zn +0.47 e and 14.1 Å³; the perfect host's Se -0.84 e and 30.9 Å³; the perfect host's Zn +0.84 e and 14.6 Å³", "elastic_dipole_eV": {"r²SCAN": [7.6, 7.6, 7.6, -0.9, -0.9, -0.9], "HSE06": [7.7, 7.7, 7.7, -0.8, -0.8, -0.8], "PBEsol": [6.4, 6.4, 6.4, -0.7, -0.7, -0.7]}, "relaxation_volume_Å3": {"r²SCAN": 18.6, "HSE06": 19.7, "PBEsol": 15.8}, "relaxation_volume_with_the_Fermi_level_at_the_conduction_band_Å3": {"r²SCAN": 29.2, "HSE06": 31.3, "PBEsol": 25.6}}, "saddle": {"charge": 1, "net_spin_μB": 4, "structure_in_r²SCAN": {"point_group_within_0.04_Å": "m", "in_words": "One Mn lies between the sites, with 1 Zn at 2.37 Å, 2 Se at 2.42 Å, 1 Se at 2.76 Å and 2 Zn at 2.82 Å. The host's other largest moves are Zn by 0.46 Å. The largest moments, in μB, are 3.92 on Mn and -0.10 on Zn.", "nearest_atoms_Å": ["Mn 0.00 0.00 0.00", "Zn 0.80 -0.80 -2.08", "Se -0.98 -2.22 -0.12", "Se 2.22 0.98 -0.12", "Se -0.77 0.77 2.54", "Zn 0.73 2.41 1.27", "Zn -2.41 -0.73 1.27"]}, "Bader_charges_and_volumes_in_r²SCAN": "Mn +0.85 e and 14.3 Å³", "elastic_dipole_eV": {"r²SCAN": [9.4, 9.4, 10.3, 0.9, -0.9, 1.7], "HSE06": [9.2, 9.2, 10.0, 0.9, -0.9, 1.8], "PBEsol": [8.4, 8.4, 9.4, 0.8, -0.8, 1.3]}, "relaxation_volume_Å3": {"r²SCAN": 23.8, "HSE06": 24.4, "PBEsol": 21.5}, "relaxation_volume_with_the_Fermi_level_at_the_conduction_band_Å3": {"r²SCAN": 34.3, "HSE06": 35.9, "PBEsol": 31.2}}, "hop": {"largest_moves_between_its_ends": "Mn by (1.1, -1.1, 1.2) Å", "barrier_eV": {"r²SCAN": 0.34, "HSE06": 0.36, "PBEsol": 0.36}, "migration_dipole_eV": {"r²SCAN": [1.8, 1.8, 2.7, 0.9, -0.9, 1.7], "HSE06": [1.5, 1.5, 2.3, 0.9, -0.9, 1.8], "PBEsol": [1.9, 1.9, 3.0, 0.8, -0.8, 1.3]}, "migration_volume_Å3": {"r²SCAN": 5.1, "HSE06": 4.6, "PBEsol": 5.7}, "slopes_of_the_barrier": {"meV_per_%_of_biaxial_strain": {"(0 0 1)": {"r²SCAN": -4, "HSE06": -4, "PBEsol": -3}, "(0 1 0), (1 0 0)": {"r²SCAN": -24, "HSE06": -21, "PBEsol": -26}}, "meV_per_%_of_strain_under_uniaxial_stress": {"[1 1 0]": {"r²SCAN": -19, "HSE06": -20, "PBEsol": -14}, "[1 -1 0]": {"r²SCAN": 15, "HSE06": 16, "PBEsol": 11}, "[1 0 -1], [0 1 1]": {"r²SCAN": -21, "HSE06": -20, "PBEsol": -21}, "[0 1 -1], [1 0 1]": {"r²SCAN": -3, "HSE06": -1, "PBEsol": -5}}}, "classical_rates_with_an_assumed_prefactor_of_1e13_per_s": {"at_400_°C": {"log10_of_hops_per_s": {"r²SCAN": 10.4, "HSE06": 10.3, "PBEsol": 10.3}, "factor_at_1_GPa_of_pressure": {"r²SCAN": 0.58, "HSE06": 0.61, "PBEsol": 0.54}, "range_of_the_methods_in_decades": 0.1}}}, "agreement_of_the_methods": "Each of the defect's volumes and slopes has 3 methods. Of the 9 that aren't close to zero, they agree on every sign, and their range is a median 18% of the largest size.", "series_in_r²SCAN": {"hydrostatic_pressure": {"volume_change_%": [-1.5, 0.0, 1.5], "pressure_GPa": [1.02, 0.0, -0.95], "lowest_form": {"mean_distance_from_Mn_to_its_1_nearest_Zn_Å": [2.485, 2.498, 2.512]}, "saddle": {"mean_distance_from_Mn_to_its_1_nearest_Zn_Å": [2.365, 2.37, 2.375]}, "barrier_eV": [0.375, 0.343, 0.312]}, "biaxial_strain_on_(0 0 1)_unless_another_is_named": {"strain_%": [-2.0, -1.0, 0.0, 1.0, 2.0], "stress_GPa": [-1.73, -0.84, 0.0, 0.78, 1.52], "volume_change_per_unit_strain": 0.83, "lowest_form": {"mean_distance_from_Mn_to_its_1_nearest_Zn_Å": [2.482, 2.49, 2.498, 2.505, 2.512]}, "saddle": {"plane": ["(0 0 1)", "(0 0 1)", null, "(0 1 0)", "(0 1 0)"], "mean_distance_from_Mn_to_its_1_nearest_Zn_Å": [2.375, 2.372, 2.37, 2.375, 2.381]}, "barrier_eV": [0.344, 0.345, 0.343, 0.318, 0.287]}, "uniaxial_stress_along_[1 1 0]_unless_another_is_named": {"strain_%": [-1.0, 0.0, 1.0], "stress_GPa": [-0.83, 0.0, 0.8], "volume_change_per_unit_strain": 0.42, "lowest_form": {"direction": ["[1 1 0]", null, "[1 -1 0]"], "mean_distance_from_Mn_to_its_1_nearest_Zn_Å": [2.493, 2.498, 2.499]}, "saddle": {"direction": ["[1 -1 0]", null, "[1 0 -1]"], "mean_distance_from_Mn_to_its_1_nearest_Zn_Å": [2.372, 2.37, 2.373]}, "barrier_eV": [0.336, 0.343, 0.331]}}, "run_times": ["r²SCAN relaxation and search for lower states of the perfect supercell, in the DFT code (256 atoms): 510 s on 32 vCPUs (Intel Xeon).", "r²SCAN relaxation and search for lower states, in the DFT code (257 atoms): 1,377 s on 32 vCPUs (AMD EPYC 9755).", "r²SCAN relaxations and searches for lower states under strain of the perfect supercell, in the DFT code, 6 runs (256 atoms): 1,043 to 2,419 s each on 32 vCPUs (AMD EPYC, AMD EPYC 9755, Intel Xeon).", "r²SCAN relaxations and searches for lower states under strain, in the DFT code (257 atoms): 7,713 s on 32 vCPUs (Intel Xeon 6975P-C).", "r²SCAN saddle search and search for lower states, in the DFT code (257 atoms): 8,310 s on 32 vCPUs (AMD EPYC 9755).", "r²SCAN saddle searches and searches for lower states under strain, in the DFT code (257 atoms): 13,065 s on 32 vCPUs (AMD EPYC 9755).", "HSE06 relaxation and search for lower states of the perfect supercell, in the DFT code (256 atoms): 89 s on one H100.", "HSE06 relaxation and search for lower states, in the DFT code (257 atoms): 122 s on one H100.", "HSE06 saddle search and search for lower states, in the DFT code (257 atoms): 147 s on one H100.", "PBEsol relaxation and search for lower states of the perfect supercell, in the DFT code (256 atoms): 365 s on 32 vCPUs (AMD EPYC 9755).", "PBEsol relaxation and search for lower states, in the DFT code (257 atoms): 654 s on 32 vCPUs (AMD EPYC 9755).", "PBEsol saddle search and search for lower states, in the DFT code (257 atoms): 1,140 s on 32 vCPUs (Intel Xeon 6975P-C)."]}